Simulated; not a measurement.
{"formula": "ZrVO4", "space_group": "I4_1/a", "property": "orbital make-up of the electronic states", "method": {"name": "r²SCAN+U (U = 1 eV on V), with Löwdin's projections of the states", "program": "our DFT code", "known_error": "In our tests on eleven compounds of Cr to Ni, VASP's U, which acts on other orbitals than our DFT code's, gave the d states 1 to 9 points more of the valence edge, in one made the lowest empty state another band's, and moved the d states' centre up by up to 0.4 eV and the anion's p down by up to 0.6 in the five where those were compared, while another choice of orbitals often changes a share by 10 to 60% of itself."}, "notes": ["Our DFT code projects the states on free atoms' orbitals, made orthogonal by Löwdin's method, and our own script averages over energy, so counts and shares are approximate.", "A shell's centre is the mean energy of the middle 80% of its filled states, over all its element's atoms, and its marks are the means around their 10% and 90% points. Its count includes its share of the bonds, so a formally empty shell has one too.", "What a shell has below the lowest energy that is counted, as in the 2s bands of N, O and F, is left out, so its count can be short.", "Energies are from the valence-band top, and states are counted down to −12 eV. A shell may have gaps between its marks, so its centre is a mean and needn't be a level. Weight in a distant band can pull a mark far out, and the centre too.", "The U lowers the filled states of the shell that it acts on and raises the empty ones, so these figures depend on its size.", "The shares of the highest filled and the lowest empty state are means over any states that are degenerate with them. Those within 0.3 eV can differ, since a flatter band nearby can outweigh that state.", "The rest of the states lies in shells that aren't named, such as most elements' outer s, or in no orbital, as between the atoms. Most metals' empty p shells aren't projected on, so their neighbours' counts and shares take in part of that weight.", "The remaining notes are on the crystal's structure and ground state.", "r²SCAN+U can choose the wrong magnetic order, or give one to a crystal that really has none.", "A U can give moments to a compound with one d electron that really has none, as it does the metal SrVO₃, and VO₂, whose ions really pair."], "caution": "The crystal's structure or ground state is in some doubt; see the notes after the results.", "structure": {"origin_choice": 2, "cell": {"a": 4.93, "c": 10.532}, "sites": [["Zr", "4a", 0, 0.25, 0.125], ["V", "4b", 0, 0.25, 0.625], ["O", "16f", 0.1773, 0.0194, 0.2927]], "relaxed_in": "r²SCAN+U (U = 1 eV on V)", "starting_structure": "a calculated one from the Alexandria database"}, "values": {"filled_shells": {"Zr 4d": {"electrons_per_atom": 1.7, "centre_eV": -5.46, "lower_mark_eV": -6.8, "upper_mark_eV": -3.1}, "V 3d": {"electrons_per_atom": 2.9, "centre_eV": -4.21, "lower_mark_eV": -6.5, "upper_mark_eV": -0.4}, "O 2p": {"electrons_per_atom": 4.9, "centre_eV": -4.51, "lower_mark_eV": -6.5, "upper_mark_eV": -2.6}}, "shares_within_0.3_eV_of_the_valence_band_top_percent": {"V 3d": 60, "O 2p": 34, "Zr 4d": 4, "the rest": 2}, "shares_within_0.3_eV_of_the_conduction_band_bottom_percent": {"V 3d": 73, "O 2p": 15, "Zr 4d": 10, "the rest": 2}, "shares_of_the_highest_filled_state_percent": {"V 3d": 54, "O 2p": 40, "Zr 4d": 4, "the rest": 1}, "shares_of_the_lowest_empty_state_percent": {"V 3d": 74, "Zr 4d": 17, "O 2p": 8, "the rest": 1}, "other_spins_edge_below_the_valence_band_top_eV": 2.12, "other_spins_edge_above_the_conduction_band_bottom_eV": 0.82, "top_and_bottom_have_opposite_spins": false}, "ground_state": {"method": "r²SCAN+U", "program": "our DFT code", "energy_above_hull_meV_per_atom": 29, "magnetic_order": "ferromagnetic", "kind_of_order_is_decided_in_this_method": false}, "notes_on_the_results": {"notes": ["The remaining notes are on the crystal's structure and ground state.", "Another structure of this formula, one from Alexandria in space group P2/c, lies 23 meV per atom below the crystal.", "The magnetic order is undecided, since the lowest states are too close to rank with confidence.", "The gap depends on the order: in r²SCAN+U and on the same k-points, another state, with opposed spins and no net moment, has a gap that is 0.26 eV wider.", "The electrons with a U may settle in several states, and this is the lowest that a search found in this cell."]}, "run_times": {"this_property": ["Our DFT code, r²SCAN+U single point with density of states (12 atoms, 7×7×7 k-mesh, 13×13×13 k-mesh for the density of states, spin-polarised): 37 s on 16 vCPUs (AMD EPYC)."]}}